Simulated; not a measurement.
{"formula": "CaAu6Ge2", "space_group": "P4/mmm", "property": "optical response and colour of a metal", "method": {"name": "r²SCAN", "program": "dft", "known_error": "In our tests on 21 metals, its reflectance near 633 nm missed the measured one by 4 percentage points in the median, but by 19 to 28 in copper, TiN and AuAl₂, and in an earlier test by 38 in VN."}, "notes": ["The spectrum is that of independent particles, without local fields or spin–orbit coupling. The free electrons' damping isn't calculated, but taken as 0.1 eV. The transitions between bands are smeared by 0.1 eV, and their lifetimes, which would smooth peaks and dips, are left out.", "A reflectance is a flat surface's at normal incidence, and the colour is that of its mirror reflection in daylight. They and ε are means over polarisations. The film is free-standing and has that mean ε, and the sunlight is AM1.5G. The sphere is far smaller than the wavelength, and a value for a range is a mean over photon energy.", "r²SCAN puts the filled d bands of Au too high, so any transitions from them begin too low, in a true metal by some tenths of an eV.", "The lowest plasmon is taken as the first energy at which ε₁ rises through zero with an ε₂ under 2, or under 5 if that zero is sharp. The strongest peak of energy loss can lie far higher. Over 8 eV ε₁ often grazes zero, so the plasmon can be many eV wide, and another zero could have counted. Its energy hasn't been tested against measurement."], "values": {"unscreened_plasma_energy_of_free_electrons_eV": 5.7, "least_unscreened_plasma_energy_over_polarisations_eV": 5.24, "polarisation_of_plasmon_and_onset": "across c", "lowest_plasmon_eV": 10.96, "interband_onset_eV": null, "reflectance_percent": {"450 nm": 58, "550 nm": 58, "633 nm": 63, "650 nm": 63}, "permittivity_at_633_nm": {"ε1": -7.4, "ε2": 20}, "interband_ε2": {"0.5 eV": 37, "0.75 eV": 34, "1 eV": 29, "1.25 eV": 28, "1.5 eV": 23, "2 eV": 19, "3 eV": 11, "5 eV": 5.2}, "plasmonic_quality_−ε1/ε2_at_633_nm": 0.37, "colour_CIELAB": {"L*": 82, "a*": 2, "b*": 2, "C*": 3}, "sunlight_absorbed_by_an_opaque_piece_percent": 35, "daylight_through_a_10_nm_film_percent": 26, "width_of_hyperbolic_range_eV": 0.0, "absorption_of_a_small_sphere_in_water_um2_per_um3": {"400 to 700 nm": 18, "700 to 1350 nm": 5.5}, "mean_interband_ε2_from_800_to_2500_nm": 30}, "structure": {"cell": {"a": 4.482, "c": 8.595}, "sites": [["Ca", "1a", 0, 0, 0], ["Au", "1b", 0, 0, 0.5], ["Au", "1d", 0.5, 0.5, 0.5], ["Au", "4i", 0, 0.5, 0.2837], ["Ge", "2h", 0.5, 0.5, 0.1424]], "relaxed_in": "r²SCAN", "starting_structure": "a calculated one from the Alexandria database"}, "ground_state": {"method": "r²SCAN", "program": "dft", "energy_above_hull_meV_per_atom": 46, "magnetic_order": "none"}, "notes_on_the_results": {"notes": ["The free electrons' plasma energy is 5.70 eV (5.9 across c and 5.2 along c). The plasmon is given for light polarised across c, where the crystal conducts best. That polarisation's ε₁ first rises through zero at 1.62 eV, but with an ε₂ of 18 that is too damped to count as a plasmon. The lowest zero that is sharp, or has little loss, is the plasmon at 10.96 eV.", "For light polarised across c, the ε₂ of the transitions between bands is already over 1 at 0.3 eV, the lowest energy that is looked at, so no onset is given. A clear window, in which it stays under 1 just above the plasmon, is looked for only where the plasmon lies under 5 eV.", "At 633 nm, by axis, ε is −3.3 + 22i across c and −16 + 16i along c. Depending on the polarisation, it reflects 58% across c and 73% along c, a contrast of 15 points.", "The absorption of a small sphere of it in water has no strong, clear peak between 0.5 and 5 eV, but rises to 88 μm² per μm³ by 5 eV. The sphere's plasmon needs ε₁ near −3.5 and a small ε₂.", "From 6.83 eV to 7.55 eV, ε₁ is negative for one polarisation and positive for another, and that is the widest of several such stretches. But to count as hyperbolic it has to be larger in size than ε₂ in both, and no such range is 0.05 eV wide. Within that stretch it comes nearest at 7.14 eV, where ε is −0.33 + 4.2i across c and 0.38 + 4.6i along c."]}, "run_times": {"this_property": ["r²SCAN single point with independent-particle optics (9 atoms, 384 k-points, 192-point k-mesh for the optics, 135 bands, k·p interpolation between the k-points): 78 s on 4 vCPUs (AMD EPYC)."]}}